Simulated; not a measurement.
{"formula": "GaAl5", "space_group": "Cmmm", "property": "orbital make-up of the electronic states", "method": {"name": "r²SCAN, with Löwdin's projections of the states", "program": "our DFT code", "known_error": "In our tests on 61 crystals, our DFT code and VASP agreed within 0.05 eV on a centre and 1 point on a share nine times in ten, but another choice of orbitals often changes a share by 10 to 60% of itself, and typically moves a centre by 0.1 eV, or by 0.3 for an early metal's d and 0.7 for a metal's p."}, "notes": ["Our DFT code projects the states on free atoms' orbitals, made orthogonal by Löwdin's method, and our own script averages over energy, so counts and shares are approximate.", "A shell's centre is the mean energy of the middle 80% of its filled states, over all its element's atoms, and its marks are the means around their 10% and 90% points. Its count includes its share of the bonds, so a formally empty shell has one too.", "Energies are from the Fermi level, and states are counted down to −17 eV. A shell may have gaps between its marks, so its centre is a mean and needn't be a level. Weight in a distant band can pull a mark far out, and the centre too.", "Densities of states are of both spins, and are converged to about 5%, except beside narrow peaks and in dips. Those at the Fermi level are averaged over about 0.1 eV, so beside a steep edge they take in its tail.", "The rest of the states lies in shells that aren't named, such as most elements' outer s, or in no orbital, as between the atoms."], "values": {"filled_shells": {"Ga 4s": {"electrons_per_atom": 1.1, "centre_eV": -5.94, "lower_mark_eV": -10.6, "upper_mark_eV": -1.1}, "Ga 4p": {"electrons_per_atom": 2.1, "centre_eV": -4.42, "lower_mark_eV": -9.0, "upper_mark_eV": -0.9}, "Al 3p": {"electrons_per_atom": 2.0, "centre_eV": -4.66, "lower_mark_eV": -9.4, "upper_mark_eV": -0.9}}, "states_at_the_fermi_level_per_eV_per_atom": 0.37, "mean_states_per_eV_per_atom_in_ranges_from_the_fermi_level": {"−1.5 to 0 eV": 0.35, "−0.3 to 0 eV": 0.35, "0 to 0.3 eV": 0.38, "0 to 1.5 eV": 0.38}, "shares_at_the_fermi_level_percent": {"Al 3p": 51, "Ga 4p": 10, "Ga 4s": 6, "the rest": 33}, "states_at_the_fermi_level_per_eV_per_atom_of_its_element": {"Ga 4s": 0.12, "Ga 4p": 0.22, "Al 3p": 0.23}}, "structure": {"cell": {"a": 3.982, "b": 11.972, "c": 4.037}, "sites": [["Ga", "2a", 0, 0, 0], ["Al", "2c", 0.5, 0, 0.5], ["Al", "4i", 0, 0.3322, 0], ["Al", "4j", 0, 0.168, 0.5]], "relaxed_in": "r²SCAN", "starting_structure": "a calculated one from the Alexandria database"}, "ground_state": {"method": "r²SCAN", "program": "our DFT code", "energy_above_hull_meV_per_atom": 32, "magnetic_order": "none"}, "notes_on_the_results": {"notes": ["Within 1.5 eV of the Fermi level the density of states, per eV and atom and averaged over about 0.1 eV, is highest (0.41) at +0.30 eV. Within 1.5 eV of the Fermi level it is lowest (0.32) at −0.45 eV."]}, "run_times": {"this_property": ["Our DFT code, r²SCAN single point with density of states (6 atoms, 9×9×9 k-mesh, 4,624-point k-mesh for the density of states): 10 s on 16 vCPUs (AMD EPYC)."]}}